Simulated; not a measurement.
{"formula": "LaTi2Pt2", "space_group": "I4/mmm", "property": "magnetic ground state among collinear orders", "method": {"name": "r²SCAN", "program": "dft", "known_error": "On metals with no moment on V to Ni or in an f shell in our tests, it told rightly whether a magnet has a net moment or is an antiferromagnet in 4 of 7, gave moments to 7 of 18 that have no magnetic order, and made weak magnets' moments several times too large. Its competing phases and elements may have used any of our builds. Put on one zero, their energies agreed within 0.13 meV per atom in nine of ten, but about one magnetic run in fifty ended in another state."}, "notes": ["The values leave out spin–orbit coupling."], "structure": {"cell": {"a": 4.411, "c": 10.653}, "sites": [["La", "2a", 0, 0, 0], ["Ti", "4d", 0, 0.5, 0.25], ["Pt", "4e", 0, 0, 0.3723]], "relaxed_in": "r²SCAN", "starting_structure": "a calculated one from the Alexandria database"}, "values": {"magnetic_order": "none", "kind_of_order_is_decided_in_this_method": true, "net_moment_μB_per_formula_unit": 0.0}, "ground_state": {"method": "r²SCAN", "program": "dft", "energy_above_hull_meV_per_atom": 36}, "notes_on_the_results": {"notes": ["No lower state came from starting with parallel or opposed spins."]}}